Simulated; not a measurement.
{"formula": "Sr2Cu5Ga4", "space_group": "Fmmm", "property": "electric field gradients and quadrupole couplings", "method": {"name": "r²SCAN", "program": "dft", "known_error": "In our tests on 74 crystals, 83 quadrupole couplings of various elements lay typically 10% from the measured ones, and within 25% four times in five, though small ones can be far off."}, "notes": ["The gradients are for atoms at rest. Vzz is the tensor's principal value of largest size. A coupling is the size of eQVzz/h, for the isotope's tabulated quadrupole moment Q (Stone, IAEA, INDC(NDS)-0833, 2021). A site's number counts its element's sites in the structure's order."], "caution": "Some of these results are doubtful; see the notes after them.", "structure": {"cell": {"a": 5.3, "b": 9.968, "c": 15.334}, "sites": [["Sr", "8i", 0, 0, 0.3562], ["Cu", "4a", 0, 0, 0], ["Cu", "8e", 0.25, 0.25, 0], ["Cu", "8f", 0.25, 0.25, 0.25], ["Ga", "16m", 0, 0.1701, 0.1244]], "relaxed_in": "r²SCAN", "starting_structure": "a calculated one from the Alexandria database"}, "values": {"sites": {"Sr": {"Vzz_1e21_V_per_m2": -4.06, "asymmetry": 0.96, "isotope": "87Sr", "quadrupole_coupling_size_MHz": 30.0, "highest_NQR_line_MHz": 4.6}, "Cu1": {"Vzz_1e21_V_per_m2": 3.63, "asymmetry": 0.32, "Vzz_axis": "along a", "isotope": "63Cu", "quadrupole_coupling_size_MHz": 19.3, "highest_NQR_line_MHz": 9.81}, "Cu2": {"Vzz_1e21_V_per_m2": 2.39, "asymmetry": 0.47, "Vzz_axis": "along b", "isotope": "63Cu", "quadrupole_coupling_size_MHz": 12.7, "highest_NQR_line_MHz": 6.6}, "Cu3": {"Vzz_1e21_V_per_m2": 3.54, "asymmetry": 0.46, "Vzz_axis": "along b", "isotope": "63Cu", "quadrupole_coupling_size_MHz": 18.8, "highest_NQR_line_MHz": 9.74}, "Ga": {"Vzz_1e21_V_per_m2": -7.97, "asymmetry": 0.31, "isotope": "69Ga", "quadrupole_coupling_size_MHz": 33.0, "highest_NQR_line_MHz": 16.7}}}, "ground_state": {"method": "r²SCAN", "program": "dft", "energy_above_hull_meV_per_atom": 73, "magnetic_order": "none"}, "notes_on_the_results": {"notes": ["At Cu2, a coarser mesh of k-points changes the gradient by 10%.", "By Löwdin's projections, Cu1's d orbitals hold 9.73 electrons, and dxy + dx²−y² − (dxz + dyz)/2 − dz² is −0.08, with z along the axis of Vzz; Cu2's d orbitals hold 9.72 electrons, and dxy + dx²−y² − (dxz + dyz)/2 − dz² is −0.04, with z along the axis of Vzz; Cu3's d orbitals hold 9.72 electrons, and dxy + dx²−y² − (dxz + dyz)/2 − dz² is −0.04, with z along the axis of Vzz. These counts move charge from anions to cations, so they compare only between sites with like neighbours, and to about 0.03 electron. A positive imbalance makes Vzz more positive, but uneven p orbitals, which aren't counted, often outweigh it.", "At Sr and Ga, a coarser mesh of k-points may change the gradient by up to a quarter, or by 0.04 × 10²¹ V/m² where it is small.", "Where the asymmetry is near 1, Vzz's sign and axis say little."]}, "run_times": {"this_property": ["r²SCAN single point with electric field gradients, 2 runs (11 atoms): 12 s (500 k-points) and 20 s (1,029 k-points) on 16 vCPUs (AMD EPYC).", "r²SCAN single point (11 atoms, 500 k-points): 17 s on 16 vCPUs (AMD EPYC).", "Together these used 13 vCPU-minutes."]}}